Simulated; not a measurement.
{"formula": "Sc2CoPd", "space_group": "P4/mmm", "property": "magnetocrystalline anisotropy and orbital moments", "method": {"name": "r²SCAN with spin–orbit coupling, in the projected form, by second variation, summed by tetrahedra", "program": "dft", "known_error": "On 20 ferromagnetic metals in our tests, given their measured structures and orders, it had the measured easy direction for 16 and the anisotropy constant within a factor of two for 10, but another order can reverse its sign. r²SCAN has no unique form for spins that can tilt. On 60 random magnets with small cells, in the DFT code but with smearing, older PAW data and coarser k-meshes, the spin–orbit part in its multicollinear form, which we trust less, differed from the projected form's by a median of 21%, and had the other sign for 6. In the projected form, second variation came within 10% of self-consistent runs for 56 of the 58 of those that had both."}, "notes": ["The anisotropy is for 0 K, and includes the dipolar energy. We haven't tested the orbital moments against measurements.", "The remaining notes are on the crystal's structure and ground state.", "r²SCAN can give a metal moments that are too large, or that the real one lacks, and can choose the wrong order."], "caution": "The crystal's structure or ground state is in some doubt; see the notes after the results.", "values": {"anisotropy_constant_MJ_per_m3": -0.099, "anisotropy_energy_meV_per_magnetic_atom": -0.041, "easy_plane_at_right_angles_to": "c", "direction_is_clear_of_the_k_point_error": true, "spin_magnetisation_T": 0.12, "orbital_moments_μB": {"spins along c": {"Sc": -0.005, "Co": 0.046, "Pd": 0.001}, "spins along a": {"Sc": -0.006, "Co": 0.049, "Pd": 0.007}}}, "structure": {"cell": {"a": 3.226, "c": 6.434}, "sites": [["Sc", "2g", 0, 0, 0.2369], ["Co", "1c", 0.5, 0.5, 0], ["Pd", "1d", 0.5, 0.5, 0.5]], "relaxed_in": "r²SCAN", "starting_structure": "a calculated one from the Alexandria database"}, "ground_state": {"method": "r²SCAN", "program": "dft", "energy_above_hull_meV_per_atom": 0, "magnetic_order": "ferromagnetic"}, "notes_on_the_results": {"notes": ["Spin–orbit coupling is added to the collinear state by second variation. In r²SCAN the spin moments within atomic spheres are Sc −0.17, Co 1.41, Pd 0.04 μB.", "The spins lie in the plane at right angles to c. Along c they cost 0.041 meV per magnetic atom more, so K = −0.099 MJ/m³, to within about 0.032 from the k-points and how they are summed.", "In meV per magnetic atom, the energy along a less that along c is made of −0.043 from spin–orbit coupling in second variation with smearing, +0.008 from removing the smearing and −0.006 from the dipolar fields between the atoms (without a sample's shape). Half the change in each element's spin–orbit energy is Sc −0.002, Co −0.044, Pd +0.008. That splits what two elements cause together equally between them, and would add up to the first part if second order were exact.", "Orbital moments are means over a site's atoms, projected on orthogonalised (Löwdin) atomic orbitals, in second variation, and positive where parallel to the atom's spin.", "The anisotropy field 2|K|/M would be 2.00 T, but no field, magnetic hardness or energy product is given as a value where μ₀M is under 0.2 T.", "The dipolar part is summed over the spin density of the run without spin–orbit coupling. It leaves out each atom's field on itself, taking an atom to be all the points that lie nearest to it. With touching spheres as the atoms, it would be −0.0059 meV per magnetic atom, in place of −0.0063.", "In its projected form, r²SCAN sees the spin density only along the direction that is being tested, so a tilt of the spins away from that direction has no exchange field.", "The finest k-mesh has 4,096 points. The directions' energies are summed on it by tetrahedra, which have no smearing but converge more slowly with the k-mesh. The density, the spin and orbital moments and the elements' shares have a Gaussian smearing of 0.1 eV. The PAW data and the cutoff, of 561 eV, are the defaults of the DFT code.", "The remaining notes are on the crystal's structure and ground state.", "Learned potentials relaxed some other structures of this formula and put them higher, and DFT didn't calculate them, so one may still be lower."]}, "run_times": {"this_property": ["r²SCAN single point (4 atoms, 512 k-points, spin-polarised): 14 s on 4 vCPUs (Intel Xeon).", "NumPy and SciPy, dipolar sum over the spin density: 2 s on 4 vCPUs (Intel Xeon).", "r²SCAN single point with force-theorem magnetic anisotropy, continued from the converged state (4 atoms, 512 k-points, 4,096-point k-mesh for the non-self-consistent bands, spin-polarised): 85 s on 4 vCPUs (Intel Xeon).", "Together these used 6.7 vCPU-minutes."]}}